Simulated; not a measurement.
{"formula": "Cd4TeSe3", "space_group": "R3m", "property": "self-trapping of a carrier as a small polaron", "of": {"carrier": "electron"}, "method": {"name": "r²SCAN+rVV10 supercell at one k-point, searched from several distortions in PBEsol, with the carrier's self-interaction avoided by taking its energy from an orbital of the distorted, neutral cell and its forces from a run with a twentieth of it", "program": "VASP 6.6.1, with our DFT code for the permittivities", "known_error": "In 34 cases in oxides and halides, of which only three were free holes, it agreed with measurement on whether a carrier traps itself."}, "notes": ["A starting distortion around a single atom was calculated for Cd, and for no other element. A lower state may have been missed, since the starting structures covered three of the four sites of Cd.", "Only a few of the crystal's bonds and sites were distorted, so a trap elsewhere isn't ruled out.", "The values leave out spin–orbit coupling.", "The remaining notes are on the crystal's structure and ground state.", "The ground state's two gaps alone don't show whether spin–orbit coupling has inverted the bands.", "With spin–orbit coupling a gap in r²SCAN+rVV10 is usually too narrow, unless the bands are inverted, so it needn't be nearer the real one than the gap without."], "caution": "The crystal's structure or ground state is in some doubt; see the notes after the results.", "structure": {"cell": {"a": 4.388, "c": 42.991}, "sites": [["Cd", "3a", 0, 0, 0], ["Cd", "3a", 0, 0, 0.2419], ["Cd", "3a", 0, 0, 0.4943], ["Cd", "3a", 0, 0, 0.747], ["Te", "3a", 0, 0, 0.3074], ["Se", "3a", 0, 0, 0.0612], ["Se", "3a", 0, 0, 0.5559], ["Se", "3a", 0, 0, 0.8085]], "relaxed_in": "r²SCAN+rVV10", "starting_structure": "a calculated one from the Alexandria database"}, "values": {"trapping_energy_eV": 0.0}, "ground_state": {"method": "r²SCAN+rVV10", "program": "our DFT code", "energy_above_hull_meV_per_atom": 14, "magnetic_order": "none"}, "notes_on_the_results": {"notes": ["The supercell has 56 atoms, and its images lie 11.6 Å apart. In that cell, at one mean-value k-point, away from Γ, VASP relaxed four starting distortions with PBEsol, in which none bound the electron, and then the likeliest of them with r²SCAN+rVV10. In r²SCAN+rVV10, at that k-point, the undistorted cell's lowest empty orbital is 52% on Se, 41% on Cd and 8% on Te, counting only what lies within spheres about the atoms, which would miss much of it if it is s-like.", "No self-trapped electron was found. From the likeliest starting structure it spread too far to count as localised in both functionals, even when the forces that it exerts on the atoms were artificially increased. So the trapping energy is given as 0. A large polaron, wider than the cell, isn't ruled out.", "The remaining notes are on the crystal's structure and ground state.", "Another structure of this formula, one from the Materials Project in space group Pmm2, lies 6 meV per atom below the crystal.", "In r²SCAN+rVV10, a gap as narrow as this crystal's is often half the real one, or less."]}, "run_times": {"this_property": ["Our DFT code, r²SCAN single point, 2 runs (8 atoms): 10 s (49 k-points) and 12 s (196 k-points) on 4 vCPUs (AMD EPYC).", "Our DFT code, r²SCAN single point with band energies, 2 runs (8 atoms, 98 k-points): 12 s (bands at 3 k-points) and 22 s (bands at 59 k-points) on 4 vCPUs (AMD EPYC).", "Our DFT code, r²SCAN DFPT permittivity and Born charges with their ground state (8 atoms, 49 k-points): 7.3 min on 4 vCPUs (AMD EPYC).", "Our DFT code, r²SCAN DFPT Γ-point phonons with their ground state (8 atoms, 49 k-points): 9.7 min on 16 vCPUs (AMD EPYC)."]}}